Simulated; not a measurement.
{"formula": "Cr(N2H5)2(SO4)2", "space_group": "P-1", "property": "effective masses", "method": {"name": "r²SCAN+rVV10 without spin–orbit coupling or phonons, as the bare bands' conductivity masses, averaged over each edge's carriers at 300 K", "program": "The DFT code and BoltzTraP2 26.3.1", "known_error": "We have no test on magnets or on bands as narrow as its electrons' and holes', whose masses depend strongly on the functional, and whose real carriers often hop as small polarons."}, "notes": ["A carrier's mass is the harmonic mean over directions.", "The distance to the next band is the least at one k-point, among the states within 0.1 eV of the edge.", "The moments are held in their order, which a real crystal may have lost at 300 K. Another order, even of nearly the same energy, can halve or double a heavy mass.", "Values are capped at 50 mₑ. A heavier mass is only rough, and the interpolation's noise can make it far too light.", "The remaining notes are on the crystal's structure and ground state.", "Without a U, the gap in r²SCAN+rVV10 of a compound with moments on an open d shell can be several times too narrow.", "r²SCAN+rVV10 can choose the wrong magnetic order, or give one to a crystal that really has none."], "caution": "Some of these results are doubtful; see the notes after them.", "values": {"electron_mass_mₑ": 7.6, "electron_masses_by_direction_mₑ": {"at 20° from c": 3.6, "at 17° from [1−11]": 9.1, "at 12° from [110]": "over 50"}, "electron_density_of_states_mass_mₑ": 6.9, "effective_density_of_conduction_states_at_300_K_per_cm3": 4.5e+20, "distance_to_the_next_conduction_band_of_its_spin_eV": 0.82, "hole_mass_mₑ": "over 50", "hole_masses_by_direction_mₑ": {"at 11° from [10−1]": "over 50", "at 6° from [101]": "over 50", "at 4° from b": "over 50"}, "hole_density_of_states_mass_mₑ": 20, "effective_density_of_valence_states_at_300_K_per_cm3": 2.2e+21, "distance_to_the_next_valence_band_of_its_spin_eV": 0.96}, "structure": {"cell": {"a": 5.473, "b": 5.623, "c": 7.176, "alpha": 92.65, "beta": 103.06, "gamma": 97.25}, "sites": [["Cr", "1a", 0, 0, 0], ["N", "2i", 0.0738, 0.8249, 0.2579], ["N", "2i", 0.2769, 0.6803, 0.279], ["H", "2i", 0.083, 0.2872, 0.7256], ["H", "2i", 0.1238, 0.9413, 0.3784], ["H", "2i", 0.2456, 0.5574, 0.1632], ["H", "2i", 0.2929, 0.5936, 0.4053], ["H", "2i", 0.4442, 0.7954, 0.2866], ["S", "2i", 0.3412, 0.7417, 0.7731], ["O", "2i", 0.1307, 0.7241, 0.8782], ["O", "2i", 0.2938, 0.5212, 0.6413], ["O", "2i", 0.3283, 0.9553, 0.6603], ["O", "2i", 0.4131, 0.2443, 0.0887]], "relaxed_in": "r²SCAN+rVV10", "starting_structure": "a measured one from the Crystallography Open Database"}, "ground_state": {"method": "r²SCAN+rVV10", "program": "dft", "energy_above_hull_meV_per_atom": 143, "magnetic_order": "antiferromagnetic"}, "notes_on_the_results": {"notes": ["Electrons: 3.58 mₑ at 20° from c, 9.14 at 17° from [1−11] and 160 at 12° from [110], with a harmonic mean of 7.60. Their density-of-states mass, with all bands and valleys, is 6.86 mₑ. At the edge's own wavevector, the next band of its spin lies 0.82 eV higher. Among the states within 0.1 eV of the edge, that vertical distance is no smaller.", "Holes: 78 mₑ at 11° from [10−1], 120 at 6° from [101] and 470 at 4° from b, with a harmonic mean of 130. Their density-of-states mass, with all bands and valleys, is 19.8 mₑ. At the edge's own wavevector, the next band of its spin lies 0.99 eV lower. Among the states within 0.1 eV of the edge, that vertical distance falls to about 0.96 eV.", "The gap of these bands, 1.89 eV, is well under HSE06's, 4.37, but HSE06 can overstate the gaps of such compounds, so either may be the nearer.", "The magnetic cell is twice as large as the crystal's primitive cell. That folds the bands, so the next band can be the same one, brought from another wavevector."]}, "run_times": {"this_property": ["r²SCAN+rVV10 single point with band energies, 4 runs (50 atoms, 100 k-points, spin-polarised): from 61 s (bands at 74 k-points) to 2.7 min (bands at 320 k-points) on 16 vCPUs (AMD EPYC), summing to 7.5 min.", "BoltzTraP2, band interpolation and Boltzmann transport (50 atoms, 4 bands, 292 irreducible k-points): 5 s on 4 vCPUs (Intel Xeon).", "Together these used 2.0 vCPU-hours."]}}